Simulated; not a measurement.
{"series": "A free film of polar orthorhombic (Pca2₁) HfO2 with (111) faces, 5 layers of cations thick, in a 1×2 cell, at its crystal's own lattice", "what_changes": "what cancels the polarisation's bound charge", "about": "These values are gathered from the members' own records, and the series may have further members that aren't given here. A pair of members is compared in the methods that have both. The methods disagree on it if two put it in opposite orders, each by more than any stated margin, and it's otherwise too close to tell if one is within that margin. Signs are counted likewise. A percentage is null where the mean size is within the margin. Agreement between methods doesn't show that they're right.", "quantities": [{"quantity": "the film's energy over the compound's usual crystal, against free HF and H2O at 0 K, in meV per cation", "methods_and_checks": ["Single points, in VASP unless another code is named, on r²SCAN+rVV10 structures that the learned potential PET-MAD searched, at 0 K with static nuclei. One-shot HSE06 is HSE06's energy and levels on r²SCAN+rVV10's orbitals, without self-consistency. It hasn't been checked against measurements. A search with twice the effort, from another seed, found a lower form, by over 0.02 J/m², in 3 of 34 films with an ending or moved ions that keep their phase. The largest gain was 0.09 J/m², or 8% of their mean surface energy. The records give the forms so found, but a film with no such start may have missed as much."], "members": [{"member": "1 × (F⁻ added on the polarisation's positive face and O replaced by F on its negative one)", "note": "Its faces have over 11 μC/cm² of uncancelled charge.", "r²SCAN+rVV10": 437.6, "r²SCAN": 384.0, "PBEsol": 366.9, "LDA": 417.3, "one-shot HSE06": 360.6}, {"member": "3 × (F⁻ added on the polarisation's positive face and O replaced by F on its negative one)", "note": "Its faces have over 11 μC/cm² of uncancelled charge.", "r²SCAN+rVV10": 303.6, "r²SCAN": 260.3, "PBEsol": 252.4, "LDA": 282.4, "one-shot HSE06": 258.5}], "agreement": {"margin": 3.0, "all methods": {"on_each_member's_sign": {"agree": 2, "disagree": 0}, "on_each_pair's_order": {"agree": 1, "disagree": 0}}, "r²SCAN against r²SCAN+rVV10": {"on_each_member's_sign": {"agree": 2, "disagree": 0}, "on_each_pair's_order": {"agree": 1, "disagree": 0}, "mean_difference": -48.5, "mean_absolute_difference_as_percent_of_the_mean_size": 13.1, "mean_absolute_difference_in_changes_between_members_as_percent_of_their_mean_size": 7.7}, "PBEsol against r²SCAN+rVV10": {"on_each_member's_sign": {"agree": 2, "disagree": 0}, "on_each_pair's_order": {"agree": 1, "disagree": 0}, "mean_difference": -61.0, "mean_absolute_difference_as_percent_of_the_mean_size": 16.4, "mean_absolute_difference_in_changes_between_members_as_percent_of_their_mean_size": 14.6}, "LDA against r²SCAN+rVV10": {"on_each_member's_sign": {"agree": 2, "disagree": 0}, "on_each_pair's_order": {"agree": 1, "disagree": 0}, "mean_difference": -20.8, "mean_absolute_difference_as_percent_of_the_mean_size": 5.6, "mean_absolute_difference_in_changes_between_members_as_percent_of_their_mean_size": 0.7}, "one-shot HSE06 against r²SCAN+rVV10": {"on_each_member's_sign": {"agree": 2, "disagree": 0}, "on_each_pair's_order": {"agree": 1, "disagree": 0}, "mean_difference": -61.1, "mean_absolute_difference_as_percent_of_the_mean_size": 16.5, "mean_absolute_difference_in_changes_between_members_as_percent_of_their_mean_size": 23.8}}}, {"quantity": "the film's gap, in eV", "methods_and_checks": [{"for": ["1 × (F⁻ added on the polarisation's positive face and O replaced by F on its negative one)", "1 × (O²⁻ added on the polarisation's positive face and O²⁻ taken off on its negative one)", "3 × (F⁻ added on the polarisation's positive face and O replaced by F on its negative one)"], "about": "Single points, in VASP unless another code is named, on r²SCAN+rVV10 structures that the learned potential PET-MAD searched, at 0 K with static nuclei. One-shot HSE06 is HSE06's energy and levels on r²SCAN+rVV10's orbitals, without self-consistency. The crystals' ionisation energies in HSE06, one-shot or self-consistent, against 9 from photoemission on oxides and GaN: 7% off on average (our mark is 10%), and 3 are too large in size; the changes between them are 71% off (mark 50%), and 24 of 27 go the right way. This missed our marks. A search with twice the effort, from another seed, found a lower form, by over 0.02 J/m², in 3 of 34 films with an ending or moved ions that keep their phase. The largest gain was 0.09 J/m², or 8% of their mean surface energy. The records give the forms so found, but a film with no such start may have missed as much. One-shot gaps are wider than self-consistent ones by 10% in TiO2, 32% in CeO2, and within 5% of them in our other compounds that had both."}, {"for": ["1 × (OH⁻ added on the polarisation's positive face and H⁺ added on its negative one)", "3 × (OH⁻ added on the polarisation's positive face and H⁺ added on its negative one)"], "about": "Single points, in VASP unless another code is named, on r²SCAN+rVV10 structures that the learned potential PET-MAD searched, at 0 K with static nuclei. One-shot HSE06 is HSE06's energy and levels on r²SCAN+rVV10's orbitals, without self-consistency. The crystals' ionisation energies in HSE06, one-shot or self-consistent, against 9 from photoemission on oxides and GaN: 7% off on average (our mark is 10%), and 3 are too large in size; the changes between them are 71% off (mark 50%), and 24 of 27 go the right way. This missed our marks. A search with twice the effort, from another seed, found a lower form, by over 0.02 J/m², in 3 of 34 films with an ending or moved ions that keep their phase. The largest gain was 0.09 J/m², or 8% of their mean surface energy. The records give the forms so found, but a film with no such start may have missed as much. With hydrogen on the faces, the levels depend on which of several nearly tied arrangements is lowest. In 33 of our first 94 watered films with several forms, those within 0.1 eV of each other differed by over 0.5 eV in the vacuum's step, and by up to 1.9 eV, or 30% of an ionisation energy. One-shot gaps are wider than self-consistent ones by 10% in TiO2, 32% in CeO2, and within 5% of them in our other compounds that had both."}], "members": [{"member": "1 × (F⁻ added on the polarisation's positive face and O replaced by F on its negative one)", "note": "Its faces have over 11 μC/cm² of uncancelled charge.", "r²SCAN+rVV10": 3.84, "one-shot HSE06": 5.08}, {"member": "1 × (OH⁻ added on the polarisation's positive face and H⁺ added on its negative one)", "note": "Its faces have over 11 μC/cm² of uncancelled charge.", "r²SCAN+rVV10": 3.75, "one-shot HSE06": 4.99}, {"member": "1 × (O²⁻ added on the polarisation's positive face and O²⁻ taken off on its negative one)", "r²SCAN+rVV10": 4.34, "one-shot HSE06": 5.58}, {"member": "3 × (F⁻ added on the polarisation's positive face and O replaced by F on its negative one)", "note": "Its faces have over 11 μC/cm² of uncancelled charge.", "r²SCAN+rVV10": 4.27, "one-shot HSE06": 5.5}, {"member": "3 × (OH⁻ added on the polarisation's positive face and H⁺ added on its negative one)", "note": "Its faces have over 11 μC/cm² of uncancelled charge.", "r²SCAN+rVV10": 4.04, "one-shot HSE06": 5.18}], "agreement": {"margin": 0.05, "one-shot HSE06 against r²SCAN+rVV10": {"on_each_member's_sign": {"agree": 5, "disagree": 0}, "on_each_pair's_order": {"agree": 10, "disagree": 0}, "mean_difference": 1.22, "mean_absolute_difference_as_percent_of_the_mean_size": 30.1, "mean_absolute_difference_in_changes_between_members_as_percent_of_their_mean_size": 13.0}}}, {"quantity": "the energy of the change from the bare film, against free HF and H2O at 0 K, in eV for each pair of charges", "methods_and_checks": ["Single points, in VASP unless another code is named, on r²SCAN+rVV10 structures that the learned potential PET-MAD searched, at 0 K with static nuclei. One-shot HSE06 is HSE06's energy and levels on r²SCAN+rVV10's orbitals, without self-consistency. It hasn't been checked against measurements. A search with twice the effort, from another seed, found a lower form, by over 0.02 J/m², in 3 of 34 films with an ending or moved ions that keep their phase. The largest gain was 0.09 J/m², or 8% of their mean surface energy. The records give the forms so found, but a film with no such start may have missed as much."], "members": [{"member": "1 × (F⁻ added on the polarisation's positive face and O replaced by F on its negative one)", "note": "Its faces have over 11 μC/cm² of uncancelled charge.", "r²SCAN+rVV10": -4.06, "r²SCAN": -3.95, "PBEsol": -3.67, "LDA": -3.964, "one-shot HSE06": -3.666}, {"member": "3 × (F⁻ added on the polarisation's positive face and O replaced by F on its negative one)", "note": "Its faces have over 11 μC/cm² of uncancelled charge.", "r²SCAN+rVV10": -3.14, "r²SCAN": -2.965, "PBEsol": -2.751, "LDA": -3.12, "one-shot HSE06": -2.582}], "agreement": {"margin": 0.03, "all methods": {"on_each_member's_sign": {"agree": 2, "disagree": 0}, "on_each_pair's_order": {"agree": 1, "disagree": 0}}, "r²SCAN against r²SCAN+rVV10": {"on_each_member's_sign": {"agree": 2, "disagree": 0}, "on_each_pair's_order": {"agree": 1, "disagree": 0}, "mean_difference": 0.142, "mean_absolute_difference_as_percent_of_the_mean_size": 4.0, "mean_absolute_difference_in_changes_between_members_as_percent_of_their_mean_size": 7.1}, "PBEsol against r²SCAN+rVV10": {"on_each_member's_sign": {"agree": 2, "disagree": 0}, "on_each_pair's_order": {"agree": 1, "disagree": 0}, "mean_difference": 0.389, "mean_absolute_difference_as_percent_of_the_mean_size": 10.8, "mean_absolute_difference_in_changes_between_members_as_percent_of_their_mean_size": 0.1}, "LDA against r²SCAN+rVV10": {"on_each_member's_sign": {"agree": 2, "disagree": 0}, "on_each_pair's_order": {"agree": 1, "disagree": 0}, "mean_difference": 0.058, "mean_absolute_difference_as_percent_of_the_mean_size": 1.6, "mean_absolute_difference_in_changes_between_members_as_percent_of_their_mean_size": 8.3}, "one-shot HSE06 against r²SCAN+rVV10": {"on_each_member's_sign": {"agree": 2, "disagree": 0}, "on_each_pair's_order": {"agree": 1, "disagree": 0}, "mean_difference": 0.476, "mean_absolute_difference_as_percent_of_the_mean_size": 13.2, "mean_absolute_difference_in_changes_between_members_as_percent_of_their_mean_size": 17.8}}}, {"quantity": "the vacuum's level beside the polarisation's negative face, over that beside its positive one, in eV", "methods_and_checks": [{"for": ["1 × (F⁻ added on the polarisation's positive face and O replaced by F on its negative one)", "1 × (O²⁻ added on the polarisation's positive face and O²⁻ taken off on its negative one)", "3 × (F⁻ added on the polarisation's positive face and O replaced by F on its negative one)"], "about": "Single points, in VASP unless another code is named, on r²SCAN+rVV10 structures that the learned potential PET-MAD searched, at 0 K with static nuclei. One-shot HSE06 is HSE06's energy and levels on r²SCAN+rVV10's orbitals, without self-consistency. It hasn't been checked against measurements. A search with twice the effort, from another seed, found a lower form, by over 0.02 J/m², in 3 of 34 films with an ending or moved ions that keep their phase. The largest gain was 0.09 J/m², or 8% of their mean surface energy. The records give the forms so found, but a film with no such start may have missed as much."}, {"for": ["1 × (OH⁻ added on the polarisation's positive face and H⁺ added on its negative one)", "3 × (OH⁻ added on the polarisation's positive face and H⁺ added on its negative one)"], "about": "Single points, in VASP unless another code is named, on r²SCAN+rVV10 structures that the learned potential PET-MAD searched, at 0 K with static nuclei. One-shot HSE06 is HSE06's energy and levels on r²SCAN+rVV10's orbitals, without self-consistency. It hasn't been checked against measurements. A search with twice the effort, from another seed, found a lower form, by over 0.02 J/m², in 3 of 34 films with an ending or moved ions that keep their phase. The largest gain was 0.09 J/m², or 8% of their mean surface energy. The records give the forms so found, but a film with no such start may have missed as much. With hydrogen on the faces, the levels depend on which of several nearly tied arrangements is lowest. In 33 of our first 94 watered films with several forms, those within 0.1 eV of each other differed by over 0.5 eV in the vacuum's step, and by up to 1.9 eV, or 30% of an ionisation energy."}], "members": [{"member": "1 × (F⁻ added on the polarisation's positive face and O replaced by F on its negative one)", "note": "Its faces have over 11 μC/cm² of uncancelled charge.", "r²SCAN+rVV10": 0.71, "r²SCAN": 0.71, "PBEsol": 0.64, "LDA": 0.65}, {"member": "1 × (OH⁻ added on the polarisation's positive face and H⁺ added on its negative one)", "note": "Its faces have over 11 μC/cm² of uncancelled charge.", "r²SCAN+rVV10": 0.91, "r²SCAN": 0.92, "PBEsol": 0.83, "LDA": 0.83}, {"member": "1 × (O²⁻ added on the polarisation's positive face and O²⁻ taken off on its negative one)", "r²SCAN+rVV10": -0.41, "r²SCAN": -0.41, "PBEsol": -0.37, "LDA": -0.36}, {"member": "3 × (F⁻ added on the polarisation's positive face and O replaced by F on its negative one)", "note": "Its faces have over 11 μC/cm² of uncancelled charge.", "r²SCAN+rVV10": -0.72, "r²SCAN": -0.72, "PBEsol": -0.64, "LDA": -0.63}, {"member": "3 × (OH⁻ added on the polarisation's positive face and H⁺ added on its negative one)", "note": "Its faces have over 11 μC/cm² of uncancelled charge.", "r²SCAN+rVV10": -1.0, "r²SCAN": -1.0, "PBEsol": -0.91, "LDA": -0.9}], "agreement": {"margin": 0.05, "all methods": {"on_each_member's_sign": {"agree": 5, "disagree": 0}, "on_each_pair's_order": {"agree": 10, "disagree": 0}}, "r²SCAN against r²SCAN+rVV10": {"on_each_member's_sign": {"agree": 5, "disagree": 0}, "on_each_pair's_order": {"agree": 10, "disagree": 0}, "mean_difference": 0.002, "mean_absolute_difference_as_percent_of_the_mean_size": 0.3, "mean_absolute_difference_in_changes_between_members_as_percent_of_their_mean_size": 0.4}, "PBEsol against r²SCAN+rVV10": {"on_each_member's_sign": {"agree": 5, "disagree": 0}, "on_each_pair's_order": {"agree": 10, "disagree": 0}, "mean_difference": 0.012, "mean_absolute_difference_as_percent_of_the_mean_size": 9.6, "mean_absolute_difference_in_changes_between_members_as_percent_of_their_mean_size": 9.3}, "LDA against r²SCAN+rVV10": {"on_each_member's_sign": {"agree": 5, "disagree": 0}, "on_each_pair's_order": {"agree": 10, "disagree": 0}, "mean_difference": 0.02, "mean_absolute_difference_as_percent_of_the_mean_size": 10.1, "mean_absolute_difference_in_changes_between_members_as_percent_of_their_mean_size": 9.7}}}, {"quantity": "the polar shift in the film's middle, as a percentage of the crystal's", "methods_and_checks": [{"for": ["1 × (F⁻ added on the polarisation's positive face and O replaced by F on its negative one)", "1 × (O²⁻ added on the polarisation's positive face and O²⁻ taken off on its negative one)", "3 × (F⁻ added on the polarisation's positive face and O replaced by F on its negative one)"], "about": "Single points, in VASP unless another code is named, on r²SCAN+rVV10 structures that the learned potential PET-MAD searched, at 0 K with static nuclei. One-shot HSE06 is HSE06's energy and levels on r²SCAN+rVV10's orbitals, without self-consistency. It hasn't been checked against measurements. A search with twice the effort, from another seed, found a lower form, by over 0.02 J/m², in 3 of 34 films with an ending or moved ions that keep their phase. The largest gain was 0.09 J/m², or 8% of their mean surface energy. The records give the forms so found, but a film with no such start may have missed as much."}, {"for": ["1 × (OH⁻ added on the polarisation's positive face and H⁺ added on its negative one)", "3 × (OH⁻ added on the polarisation's positive face and H⁺ added on its negative one)"], "about": "Single points, in VASP unless another code is named, on r²SCAN+rVV10 structures that the learned potential PET-MAD searched, at 0 K with static nuclei. One-shot HSE06 is HSE06's energy and levels on r²SCAN+rVV10's orbitals, without self-consistency. It hasn't been checked against measurements. A search with twice the effort, from another seed, found a lower form, by over 0.02 J/m², in 3 of 34 films with an ending or moved ions that keep their phase. The largest gain was 0.09 J/m², or 8% of their mean surface energy. The records give the forms so found, but a film with no such start may have missed as much. With hydrogen on the faces, the levels depend on which of several nearly tied arrangements is lowest. In 33 of our first 94 watered films with several forms, those within 0.1 eV of each other differed by over 0.5 eV in the vacuum's step, and by up to 1.9 eV, or 30% of an ionisation energy."}], "members": [{"member": "1 × (F⁻ added on the polarisation's positive face and O replaced by F on its negative one)", "note": "Its faces have over 11 μC/cm² of uncancelled charge.", "r²SCAN+rVV10": 89.0}, {"member": "1 × (OH⁻ added on the polarisation's positive face and H⁺ added on its negative one)", "note": "Its faces have over 11 μC/cm² of uncancelled charge.", "r²SCAN+rVV10": 90.0}, {"member": "1 × (O²⁻ added on the polarisation's positive face and O²⁻ taken off on its negative one)", "r²SCAN+rVV10": 106.0}, {"member": "3 × (F⁻ added on the polarisation's positive face and O replaced by F on its negative one)", "note": "Its faces have over 11 μC/cm² of uncancelled charge.", "r²SCAN+rVV10": 124.0}, {"member": "3 × (OH⁻ added on the polarisation's positive face and H⁺ added on its negative one)", "note": "Its faces have over 11 μC/cm² of uncancelled charge.", "r²SCAN+rVV10": 123.0}]}, {"quantity": "the film's energy over the compound's usual crystal, against free H2O at 0 K, in meV per cation", "methods_and_checks": ["Single points, in VASP unless another code is named, on r²SCAN+rVV10 structures that the learned potential PET-MAD searched, at 0 K with static nuclei. One-shot HSE06 is HSE06's energy and levels on r²SCAN+rVV10's orbitals, without self-consistency. It hasn't been checked against measurements. A search with twice the effort, from another seed, found a lower form, by over 0.02 J/m², in 3 of 34 films with an ending or moved ions that keep their phase. The largest gain was 0.09 J/m², or 8% of their mean surface energy. The records give the forms so found, but a film with no such start may have missed as much."], "members": [{"member": "1 × (OH⁻ added on the polarisation's positive face and H⁺ added on its negative one)", "note": "Its faces have over 11 μC/cm² of uncancelled charge.", "r²SCAN+rVV10": 462.0, "r²SCAN": 410.9, "PBEsol": 390.2, "LDA": 437.8, "one-shot HSE06": 388.9}, {"member": "3 × (OH⁻ added on the polarisation's positive face and H⁺ added on its negative one)", "note": "Its faces have over 11 μC/cm² of uncancelled charge.", "r²SCAN+rVV10": 372.7, "r²SCAN": 334.9, "PBEsol": 314.5, "LDA": 338.4, "one-shot HSE06": 330.4}], "agreement": {"margin": 3.0, "all methods": {"on_each_member's_sign": {"agree": 2, "disagree": 0}, "on_each_pair's_order": {"agree": 1, "disagree": 0}}, "r²SCAN against r²SCAN+rVV10": {"on_each_member's_sign": {"agree": 2, "disagree": 0}, "on_each_pair's_order": {"agree": 1, "disagree": 0}, "mean_difference": -44.5, "mean_absolute_difference_as_percent_of_the_mean_size": 10.7, "mean_absolute_difference_in_changes_between_members_as_percent_of_their_mean_size": 14.9}, "PBEsol against r²SCAN+rVV10": {"on_each_member's_sign": {"agree": 2, "disagree": 0}, "on_each_pair's_order": {"agree": 1, "disagree": 0}, "mean_difference": -65.0, "mean_absolute_difference_as_percent_of_the_mean_size": 15.6, "mean_absolute_difference_in_changes_between_members_as_percent_of_their_mean_size": 15.2}, "LDA against r²SCAN+rVV10": {"on_each_member's_sign": {"agree": 2, "disagree": 0}, "on_each_pair's_order": {"agree": 1, "disagree": 0}, "mean_difference": -29.2, "mean_absolute_difference_as_percent_of_the_mean_size": 7.0, "mean_absolute_difference_in_changes_between_members_as_percent_of_their_mean_size": 11.3}, "one-shot HSE06 against r²SCAN+rVV10": {"on_each_member's_sign": {"agree": 2, "disagree": 0}, "on_each_pair's_order": {"agree": 1, "disagree": 0}, "mean_difference": -57.7, "mean_absolute_difference_as_percent_of_the_mean_size": 13.8, "mean_absolute_difference_in_changes_between_members_as_percent_of_their_mean_size": 34.5}}}, {"quantity": "the energy of the change from the bare film, against free H2O at 0 K, in eV for each pair of charges", "methods_and_checks": ["Single points, in VASP unless another code is named, on r²SCAN+rVV10 structures that the learned potential PET-MAD searched, at 0 K with static nuclei. One-shot HSE06 is HSE06's energy and levels on r²SCAN+rVV10's orbitals, without self-consistency. It hasn't been checked against measurements. A search with twice the effort, from another seed, found a lower form, by over 0.02 J/m², in 3 of 34 films with an ending or moved ions that keep their phase. The largest gain was 0.09 J/m², or 8% of their mean surface energy. The records give the forms so found, but a film with no such start may have missed as much."], "members": [{"member": "1 × (OH⁻ added on the polarisation's positive face and H⁺ added on its negative one)", "note": "Its faces have over 11 μC/cm² of uncancelled charge.", "r²SCAN+rVV10": -3.082, "r²SCAN": -2.874, "PBEsol": -2.74, "LDA": -3.146, "one-shot HSE06": -2.534}, {"member": "3 × (OH⁻ added on the polarisation's positive face and H⁺ added on its negative one)", "note": "Its faces have over 11 μC/cm² of uncancelled charge.", "r²SCAN+rVV10": -2.218, "r²SCAN": -1.971, "PBEsol": -1.922, "LDA": -2.373, "one-shot HSE06": -1.624}], "agreement": {"margin": 0.03, "all methods": {"on_each_member's_sign": {"agree": 2, "disagree": 0}, "on_each_pair's_order": {"agree": 1, "disagree": 0}}, "r²SCAN against r²SCAN+rVV10": {"on_each_member's_sign": {"agree": 2, "disagree": 0}, "on_each_pair's_order": {"agree": 1, "disagree": 0}, "mean_difference": 0.227, "mean_absolute_difference_as_percent_of_the_mean_size": 8.6, "mean_absolute_difference_in_changes_between_members_as_percent_of_their_mean_size": 4.5}, "PBEsol against r²SCAN+rVV10": {"on_each_member's_sign": {"agree": 2, "disagree": 0}, "on_each_pair's_order": {"agree": 1, "disagree": 0}, "mean_difference": 0.319, "mean_absolute_difference_as_percent_of_the_mean_size": 12.0, "mean_absolute_difference_in_changes_between_members_as_percent_of_their_mean_size": 5.3}, "LDA against r²SCAN+rVV10": {"on_each_member's_sign": {"agree": 2, "disagree": 0}, "on_each_pair's_order": {"agree": 1, "disagree": 0}, "mean_difference": -0.11, "mean_absolute_difference_as_percent_of_the_mean_size": 4.1, "mean_absolute_difference_in_changes_between_members_as_percent_of_their_mean_size": 10.5}, "one-shot HSE06 against r²SCAN+rVV10": {"on_each_member's_sign": {"agree": 2, "disagree": 0}, "on_each_pair's_order": {"agree": 1, "disagree": 0}, "mean_difference": 0.571, "mean_absolute_difference_as_percent_of_the_mean_size": 21.5, "mean_absolute_difference_in_changes_between_members_as_percent_of_their_mean_size": 5.3}}}]}